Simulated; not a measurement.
{"formula": "Ca2Au2Sn3", "space_group": "C2/m", "property": "Mössbauer parameters", "of": {"nucleus": "197Au"}, "method": {"name": "r²SCAN", "program": "dft", "known_error": "Those of linear gold(I) were 11 to 38% too small, and those of square-planar gold(III) up to 1.9 mm/s off, most of all where the measured one is near zero."}, "notes": ["Spin–orbit coupling is left out, which can move the gradients at and beside Au and Sn. In our tests it moved some heavy elements' by next to nothing, and Bi's in Bi₂Se₃ by over half.", "Where the asymmetry is near 1, the signs and Vzz's axis say little.", "The line was fitted to shifts from −1.47 to +2.45 mm/s, so one outside that range may be further off.", "The remaining notes are on the crystal's structure and ground state.", "r²SCAN puts grey tin, the reference for Sn, about 0.1 eV per atom too far below white tin, the metal (against the real difference in Mehl et al., arXiv:2010.07168). So a metal's formation energy can be about 0.1 eV too high for each Sn atom, as our fit to measured intermetallics also finds, with a wide scatter. That changes its energy above the hull only where elemental Sn is a competing phase."], "values": {"sites": {"Au": {"isomer_shift_mm_per_s": null, "quadrupole_splitting_mm_per_s": 0.24, "Vzz_1e21_V_per_m2": 2.02, "asymmetry": 0.95, "Vzz_axis": "at 46° to its shortest bond (to Sn)"}}}, "structure": {"cell": {"a": 11.025, "b": 4.379, "c": 7.752, "beta": 111.79}, "sites": [["Ca", "4i", 0.3537, 0, 0.1974], ["Au", "4i", 0.3388, 0, 0.7694], ["Sn", "2a", 0, 0, 0], ["Sn", "4i", 0.1163, 0, 0.4442]], "relaxed_in": "r²SCAN", "starting_structure": "a calculated one from the Alexandria database"}, "ground_state": {"method": "r²SCAN", "program": "dft", "energy_above_hull_meV_per_atom": 133, "magnetic_order": "none"}, "notes_on_the_results": {"notes": ["The parameters are for atoms at rest. Velocities are for the γ ray of 77.3 keV. The splitting has the sign of eQVzz, for the ground level's tabulated quadrupole moment Q of +547 mb (Stone, IAEA, INDC(NDS)-0833, 2021).", "At Au the isomer shift comes out as +4.38 mm/s.", "At Au, a coarser mesh of k-points changes the quadrupole splitting by 0.01 mm/s.", "By Löwdin's projections in the DFT code, Au's d orbitals hold 9.64 electrons, and dxy + dx²−y² − (dxz + dyz)/2 − dz² is −0.02, with z along the axis of Vzz. These counts move charge from anions to cations, so they compare only between sites with like neighbours, and to about 0.03 electron. A positive imbalance makes Vzz more positive, but uneven p orbitals, which aren't counted, often outweigh it.", "The isomer shift is against a source in Pt, from the density at the nucleus by a straight line that is fitted to the measured shifts of 12 sites. It misses those by nearly a fifth of their range, so the shift isn't given as a value."]}, "run_times": {"this_property": ["r²SCAN single point with electric field gradients (7 atoms, 2,304 k-points): 44 s on 16 vCPUs (Intel Xeon).", "r²SCAN single point with electric field gradients on a coarser k-mesh as a check (7 atoms, 1,176 k-points): 2.4 min on 4 vCPUs (Intel Xeon).", "r²SCAN single point (7 atoms, 525 k-points): 21 s on 16 vCPUs (Intel Xeon).", "Together these used 27 vCPU-minutes."]}}